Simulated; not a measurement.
{"title": "O₃ breaking its O–O bond, on a free sheet of graphene", "sort": "an etchant's dissociation", "process": "chemical etching, by neutral molecules or atoms in a vacuum, with no ions, light or solvent", "equation": "the surface + O₃(g) → O (on 2 C) + O₂ (near the surface, with no covalent bond to it)", "notation": "A star marks an atom that is bound to the rest of the solid, a dot a dangling bond, and (g) one molecule or atom in the gas.", "surface": "a free sheet of graphene.", "molecules": ["O₃, ozone"], "series": [{"series": "A molecule breaks one of its bonds on a bare surface (the surface: a free sheet of graphene)", "what_changes": "the etchant", "here": "O₃"}, {"series": "A molecule breaks one of its bonds on a bare surface (the etchant: O₃)", "what_changes": "the surface and its site", "here": "a free sheet of graphene"}], "method": {"slab": "The sheet has the bulk crystal's lattice, and one atom is held so that it can't drift. For this record DFT relaxed all but the 1 held atoms of the slab's 50 (C₅₀), in a periodic cell of 12.27 by 12.27 Å at 120° (1.30 nm²) that is 17.5 Å high.", "dft": "Plane-wave PAW DFT, with a cutoff of 540 eV (around which the plane waves fade out), a 3×3 mesh of k-points shifted from Γ by 0.5 and 0.5 of a step, Gaussian smearing of 0.2 eV and a dipole correction. Each gas is one molecule in a box, at the same cutoff. Structures were converged on r²SCAN+rVV10's own forces, to 0.03 eV/Å unless a doubt says otherwise, by our optimiser, in which a learned potential only chooses the next point. Each energy is then a single point with a search for lower electronic states, magnetic ones included. The values in rev-vdW-DF2 and RPBE are such single points on r²SCAN+rVV10's structures, and not those methods' own minima or saddles. RPBE has no dispersion term, so can put a state that dispersion binds, as it does a large adsorbed molecule, far too high. The values on a finer k-mesh are single points on the same structures.", "search": "Paths were searched with the potential PET-MAD (PET-MAD-S 1.6, learned from r²SCAN without spin), with D3(BJ) added. From 5 choices of reacting atoms it relaxed 108 poses with the bonds half made, tried to climb from 16 of them to saddles, and drove the bonds from 10 other starts, and found 10 paths, repeats included. The choices were of these sorts: with only O drawn to C; with O drawn to C and O to C. 4 of the lowest paths were then tried in DFT. The record gives one that runs downhill from the gas if there is one, and otherwise the lowest, preferring those without side reactions. Each saddle has a negative curvature in DFT, and was followed down on both sides. A lower path, or another reaction altogether, may exist. Any barrier between the gas and the path's start wasn't searched for in DFT. Beside those counts, a second search from 34 new starts, with another learned potential, offered DFT two further paths. The lowest product was sought from poses of the whole gas, and then by 531 relaxations in another learned potential, with the fragments set down at random sites or as in like cases' products. DFT relaxed 3 of the forms that those searches gave. The times that are listed leave out those searches' runs on the potentials.", "zero_point_terms": "They are harmonic, from the vibrations of 10 atoms at and around the reacting bonds, with all the others held.", "warnings": "The optimiser's points go through the program's interface for dynamics, which can warn of a trajectory's energy whenever the search jumps to an unrelated structure. A real change of electronic state at a given structure shows against its single point, and is then listed as a doubt."}, "known_errors": ["This sort of step hasn't been checked against measurements. Where 17 saddles from the same search were set against experiments, mostly for small molecules on silicon and metals, r²SCAN+rVV10's energy from the gas was off by 0.38 eV on average (70% of their mean size), and too low in 16. In a related check of 14 measured bonds of H, O, Cl and I atoms to metals, r²SCAN+rVV10 overbound by a mean 12% (28% in the four with a halogen), where RPBE erred by 5%.", "In a random 44 steps with a whole barrier, a harder search from another seed moved that by a mean 0.04 eV (3%), and lowered no highest saddle by over 0.05 eV, but in two it found only a barrier 0.3 or 0.5 eV (5 or 48%) higher. Of eight with a partial or stray path, it lowered one by 1.05 eV (75% of those barriers' mean). Of 11 with no barrier, it gave a saddle in one. ", "Energies are electronic ones, extrapolated to no smearing, with no zero-point, thermal or entropy terms and no spin–orbit coupling. They hold for this slab and coverage, and the slab's size wasn't varied for this case."], "doubts": ["Some of these results are doubtful; see the notes after them."], "reacting_bonds": {"mechanism_searched": "One O–O bond parts. The halves were drawn towards open atoms of the surface, but are free to end anywhere, or to part further.", "site_and_mechanism": "with O drawn to C and O to C", "bonds_to_break": ["O51–O52"], "pairs_that_the_search_drew_together": ["C2–O51", "C3–O52"]}, "outcome": "One saddle was found on the path.", "values": [{"quantity": "barrier", "definition": "The energy of the saddle less that of the path's start.", "eV": {"r²SCAN+rVV10": 0.75, "rev-vdW-DF2": 0.83, "RPBE": 1.08, "r²SCAN+rVV10 on a finer k-mesh": 0.77}, "agreement": "The slab's 2 methods with dispersion span 0.08 eV, or 11% of r²SCAN+rVV10's value.", "zero_point_term_to_add_eV": {"r²SCAN+rVV10": -0.02}}, {"quantity": "saddle's energy from the gas", "definition": "The energy of the saddle less that of the reactants apart. It's negative where the saddle lies below the gas's level.", "eV": {"r²SCAN+rVV10": 0.35, "rev-vdW-DF2": 0.43, "RPBE": 1.0, "r²SCAN+rVV10 on a finer k-mesh": 0.32}, "agreement": "The slab's 2 methods with dispersion agree on the sign, and span 0.08 eV, or 23% of r²SCAN+rVV10's value. RPBE, without dispersion, has the same sign as r²SCAN+rVV10.", "zero_point_term_to_add_eV": {"r²SCAN+rVV10": 0.0}}, {"quantity": "reverse barrier", "definition": "The energy of the saddle less that of the path's end.", "eV": {"r²SCAN+rVV10": 1.23, "rev-vdW-DF2": 0.9, "RPBE": 1.13, "r²SCAN+rVV10 on a finer k-mesh": 1.22}, "agreement": "The slab's 2 methods with dispersion span 0.33 eV, or 27% of r²SCAN+rVV10's value.", "zero_point_term_to_add_eV": {"r²SCAN+rVV10": -0.02}}, {"quantity": "adsorption energy", "definition": "The energy of the path's start less that of the reactants apart. It's negative where the gas binds, before it reacts. Only places near the reacting sites were searched.", "eV": {"r²SCAN+rVV10": -0.4, "rev-vdW-DF2": -0.4, "RPBE": -0.07, "r²SCAN+rVV10 on a finer k-mesh": -0.45}, "agreement": "The slab's 2 methods with dispersion agree on the sign, and span 0.00 eV, or 0% of r²SCAN+rVV10's value. RPBE, without dispersion, has the same sign as r²SCAN+rVV10.", "zero_point_term_to_add_eV": {"r²SCAN+rVV10": 0.02}}, {"quantity": "reaction energy", "definition": "The energy of the path's end less that of the reactants apart. It's negative where the step releases energy. The product is the minimum in which this path ends, and may not be the lowest.", "eV": {"r²SCAN+rVV10": -0.89, "rev-vdW-DF2": -0.47, "RPBE": -0.12, "r²SCAN+rVV10 on a finer k-mesh": -0.9}, "agreement": "The slab's 2 methods with dispersion agree on the sign, and span 0.42 eV, or 47% of r²SCAN+rVV10's value. RPBE, without dispersion, has the same sign as r²SCAN+rVV10.", "zero_point_term_to_add_eV": {"r²SCAN+rVV10": 0.02}}], "rate_constants": {"about": "log₁₀ of rates in s⁻¹ over one saddle at one site, by harmonic transition-state theory. Each takes its method's energies, and r²SCAN+rVV10's quantum vibrations of the atoms that the zero-point terms cover, with those under 50 cm⁻¹ raised to that. The spread is that of the methods with dispersion. It isn't the whole error, since tunnelling, other paths, anharmonic motion and the other atoms' entropy are left out. None is given where a barrier is too low for the theory, or from a molecule that the method binds by under 3kT. They haven't been checked against measurements, and aren't rates of growth or etching.", "tables": [{"of": "From the gas over the saddle. It's for a free site and an ideal gas at 1 Torr, and holds while adsorbed molecules mostly desorb again. None is given where they would mostly fill the site.", "rates": [{"celsius": 25, "log10_per_second": {"r²SCAN+rVV10": -4.6, "rev-vdW-DF2": -6.0, "RPBE": -15.7}, "spread_in_decades": 1.4}, {"celsius": 250, "log10_per_second": {"r²SCAN+rVV10": -1.8, "rev-vdW-DF2": -2.6, "RPBE": -8.1}, "spread_in_decades": 0.8}, {"celsius": 600, "log10_per_second": {"r²SCAN+rVV10": -0.1, "rev-vdW-DF2": -0.6, "RPBE": -3.9}, "spread_in_decades": 0.5}]}, {"of": "From the path's start over the saddle. The molecule can desorb instead, so this doesn't rank gases by how readily they react.", "rates": [{"celsius": 25, "log10_per_second": {"r²SCAN+rVV10": -0.7, "rev-vdW-DF2": -2.1, "RPBE": null}, "spread_in_decades": 1.4}, {"celsius": 250, "log10_per_second": {"r²SCAN+rVV10": 4.5, "rev-vdW-DF2": 3.7, "RPBE": null}, "spread_in_decades": 0.8}, {"celsius": 600, "log10_per_second": {"r²SCAN+rVV10": 7.3, "rev-vdW-DF2": 6.8, "RPBE": null}, "spread_in_decades": 0.5}]}, {"of": "Backwards from the path's end over the saddle.", "rates": [{"celsius": 25, "log10_per_second": {"r²SCAN+rVV10": -8.9, "rev-vdW-DF2": -3.2, "RPBE": -7.1}, "spread_in_decades": 5.7}, {"celsius": 250, "log10_per_second": {"r²SCAN+rVV10": -0.1, "rev-vdW-DF2": 3.1, "RPBE": 0.9}, "spread_in_decades": 3.2}, {"celsius": 600, "log10_per_second": {"r²SCAN+rVV10": 4.6, "rev-vdW-DF2": 6.5, "RPBE": 5.2}, "spread_in_decades": 1.9}]}]}, "notes": ["A separate search over sites and conformers found no product of this equation alone that lies more than 0.05 eV below this path's."], "states": {"about": "All of these are r²SCAN+rVV10's, unless a key names another method. An atom's number is its place in the cell, and a bonded neighbour is any atom within about 1.3 times the sum of the covalent radii, which at a saddle can be a mere contact. Energies count from the surface before the step, with any arriving gas far away. An imaginary wavenumber is from DFT's curvature along a direction that the optimiser's model gave, so its size is a lower limit. Stiff vibrations are the harmonic ones above 1300 cm⁻¹, of the atoms around the reacting bonds alone. Atoms' moments are Hirshfeld's. Where a molecule has no bound empty level, its LUMO is a state of its box. The dipole is the whole cell's, and is positive where its positive end is on top.", "in_order": [{"state": "the surface before the step", "is": "a minimum", "stiff_vibrations_per_cm": [1444, 1474, 1510, 1535], "bonded_neighbours_Å": {"C2": "C46 1.42, C27 1.42, C26 1.42", "C3": "C28 1.42, C47 1.42, C27 1.42"}, "bader_charges_e": {"C2": 0.0, "C3": 0.0}, "work_function_eV": 4.27, "dipole_e_Å": 0.0}, {"state": "the arriving gas", "is": "a molecule of O₃", "lengths_Å": {"O51–O52": 1.27}, "bonded_neighbours_Å": {"O51": "O52 1.27", "O52": "O53 1.27, O51 1.27"}, "bader_charges_e": {"O51": -0.1, "O52": 0.21}, "moments_muB": {"molecule": 0.0, "O51": -0.34, "O53": 0.34}, "homo_lumo_gap_eV": {"r²SCAN+rVV10": 2.37}}, {"state": "the path's start", "is": "a minimum", "energy_eV": -0.4, "lengths_Å": {"O51–O52": 1.28, "C2–O51": 2.97, "C3–O52": 4.13}, "stiff_vibrations_per_cm": [1443, 1472, 1509, 1529], "bonded_neighbours_Å": {"C2": "C27 1.42, C26 1.42, C46 1.42", "C3": "C27 1.42, C47 1.42, C28 1.42", "O51": "O52 1.28", "O52": "O51 1.28, O53 1.28"}, "bader_charges_e": {"C2": 0.02, "C3": 0.0, "O51": -0.23, "O52": 0.17, "sum over the atoms from the gas": -0.29}, "work_function_eV": 5.38, "dipole_e_Å": -0.45}, {"state": "the saddle", "is": "a saddle", "energy_eV": 0.35, "lengths_Å": {"O51–O52": 1.49, "C2–O51": 1.69, "C3–O52": 3.21}, "imaginary_wavenumber_per_cm": 393, "stiff_vibrations_per_cm": [1391, 1410, 1492, 1505], "bonded_neighbours_Å": {"C2": "C46 1.46, C27 1.46, C26 1.47, O51 1.69", "C3": "C27 1.40, C28 1.42, C47 1.43", "O51": "O52 1.49, C2 1.69", "O52": "O53 1.26, O51 1.49"}, "bader_charges_e": {"C2": 0.22, "C3": 0.01, "O51": -0.4, "O52": 0.07, "sum over the atoms from the gas": -0.48}, "moments_muB": {"cell": 0.22, "C2": -0.01, "C3": 0.01, "O51": -0.12, "O52": 0.32}, "work_function_eV": 5.18, "dipole_e_Å": -0.42}, {"state": "the path's end", "is": "a minimum", "energy_eV": -0.89, "lengths_Å": {"O51–O52": 3.11, "C2–O51": 1.45, "C3–O52": 3.59}, "stiff_vibrations_per_cm": [1355, 1420, 1499, 1510, 1617], "bonded_neighbours_Å": {"C2": "O51 1.45, C27 1.46, C46 1.46, C26 1.51", "C3": "C27 1.40, C28 1.42, C47 1.42", "O51": "C26 1.45, C2 1.45", "O52": "O53 1.21"}, "bader_charges_e": {"C2": 0.37, "C3": 0.01, "O51": -0.87, "O52": -0.01, "sum over the atoms from the gas": -0.88}, "moments_muB": {"cell": 2.0, "C2": 0.0, "C3": 0.0, "O51": 0.0, "O52": 0.99}, "work_function_eV": 4.61, "dipole_e_Å": -0.18, "other_bonds_since_the_reactants": "C26–O51 formed"}]}, "structures": {"about": "Positions in Å of the reacting groups and the atoms that hold them, with the vacuum along +z. The minima and saddles are r²SCAN+rVV10's. The slab is periodic in its plane, so two bonded atoms may be printed a cell apart.", "the path's start": "C2 -1.23 2.12 5.99; C3 -2.45 4.25 6.00; C26 0.00 1.42 5.99; C27 -1.23 3.54 6.00; C28 -2.45 5.67 6.01; C46 -2.45 1.42 5.98; C47 -3.68 3.54 6.00; O51 -1.55 1.50 8.87; O52 -2.75 1.73 9.26; O53 -3.66 0.91 8.87", "the saddle": "C2 -1.23 2.12 6.33; C3 -2.45 4.25 6.00; C26 0.01 1.40 6.06; C27 -1.23 3.56 6.06; C28 -2.46 5.67 5.95; C46 -2.48 1.40 6.05; C47 -3.69 3.54 5.99; O51 -1.09 2.04 8.01; O52 -2.32 2.51 8.69; O53 -3.13 1.57 8.91", "the path's end": "C2 -1.28 2.19 6.27; C3 -2.46 4.30 5.86; C26 0.03 1.43 6.27; C27 -1.24 3.62 6.00; C28 -2.46 5.71 5.81; C46 -2.50 1.44 5.99; C47 -3.69 3.58 5.84; O51 -0.63 1.81 7.50; O52 -3.21 2.70 8.99; O53 -3.44 1.52 9.05"}, "notes_on_the_results": {"doubts": ["The program warned of the electronic state or energy of the path's start (changed order).", "The program warned of the electronic state or energy of the saddle (uncompensated moments).", "The program warned of the electronic state or energy of the path's end (uncompensated moments)."]}, "run_times": ["search for the step's paths with the learned potential PET-MAD and D3(BJ) (53 atoms): 444 s on 16 vCPUs (AMD EPYC).", "starts for a second search with the learned potential PET-MAD and D3(BJ) (53 atoms): 91 s on 8 vCPUs (Intel Xeon).", "searches for saddles and their ends with a learned potential, and not DFT (53 atoms): 48 s on one shared H100.", "single points on a second search's paths with the learned potential PET-MAD and D3(BJ) (53 atoms): 30 s on 4 vCPUs (AMD EPYC).", "r²SCAN+rVV10 relaxation, with the learned potential PET-MAD choosing the steps, 5 runs (50 to 53 atoms): 103 to 744 s each on 16 vCPUs (AMD EPYC 9755, Intel Xeon, Intel Xeon 6975P-C).", "r²SCAN+rVV10 single point, with a search for lower electronic states, 9 runs (50 to 53 atoms): 180 to 557 s each on 16 vCPUs (AMD EPYC, AMD EPYC 9755, Intel Xeon, Intel Xeon 6975P-C, Intel Xeon Platinum 8259CL).", "r²SCAN+rVV10 relaxation of a molecule in the DFT code, with the learned potential PET-MAD choosing the steps, 2 runs (3 atoms): 35 to 133 s each on 8 vCPUs (AMD EPYC).", "r²SCAN+rVV10 single point of a molecule in the DFT code, with a search for lower electronic states, 3 runs (3 atoms): 57 to 90 s each on 8 vCPUs (AMD EPYC, Intel Xeon).", "r²SCAN+rVV10 search for saddles and their ends in the DFT code, with the learned potential PET-MAD choosing the steps (53 atoms): 1,906 s on 16 vCPUs (AMD EPYC).", "rev-vdW-DF2 single point of a molecule in the DFT code, with a search for lower electronic states (3 atoms): 36 s on 8 vCPUs (AMD EPYC).", "RPBE single point of a molecule in the DFT code, with a search for lower electronic states (3 atoms): 18 s on 8 vCPUs (AMD EPYC).", "rev-vdW-DF2 single point, with a search for lower electronic states (50 atoms): 57 s on 16 vCPUs (Intel Xeon).", "RPBE single point, with a search for lower electronic states (50 atoms): 63 s on 16 vCPUs (AMD EPYC).", "rev-vdW-DF2 single points on 3 structures in the DFT code, with a search for lower electronic states (53 atoms): 393 s on 16 vCPUs (Intel Xeon).", "RPBE single points on 3 structures in the DFT code, with a search for lower electronic states (53 atoms): 161 s on 16 vCPUs (AMD EPYC).", "r²SCAN+rVV10 single points on 3 structures in the DFT code, with a search for lower electronic states (53 atoms): 2,108 s on 16 vCPUs (Intel Xeon).", "r²SCAN+rVV10 force constants by finite differences in the DFT code, 4 runs (50 to 53 atoms): 532 to 4,023 s each on 16 vCPUs (AMD EPYC, Intel Xeon).", "r²SCAN+rVV10 force constants by finite differences in the DFT code (3 atoms): 182 s on 8 vCPUs (AMD EPYC)."]}